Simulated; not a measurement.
{"formula": "Mg2IrGa3", "space_group": "P6_3/mmc", "property": "Mössbauer parameters", "of": {"nucleus": "193Ir"}, "method": {"name": "r²SCAN", "program": "dft", "known_error": "These runs use's own PAW data, which differ from the ground state's."}, "notes": ["Spin–orbit coupling is left out, which can move the gradients at and beside Ir. In our tests it moved some heavy elements' by next to nothing, and Bi's in Bi₂Se₃ by over half."], "values": {"sites": {"Ir": {"isomer_shift_mm_per_s": -0.3, "quadrupole_splitting_mm_per_s": -1.76, "Vzz_1e21_V_per_m2": -11.4, "asymmetry": 0, "Vzz_axis": "along c"}}}, "structure": {"cell": {"a": 5.157, "c": 8.516}, "sites": [["Mg", "4f", "1/3", "2/3", 0.0536], ["Ir", "2a", 0, 0, 0], ["Ga", "6h", 0.833, 0.666, 0.25]], "relaxed_in": "r²SCAN", "starting_structure": "a calculated one from the Alexandria database"}, "ground_state": {"method": "r²SCAN", "program": "dft", "energy_above_hull_meV_per_atom": 13, "magnetic_order": "none"}, "notes_on_the_results": {"notes": ["The parameters are for atoms at rest. Velocities are for the γ ray of 73 keV. The splitting has the sign of eQVzz, for the ground level's tabulated quadrupole moment Q of +751 mb (Stone, IAEA, INDC(NDS)-0833, 2021).", "By Löwdin's projections in the DFT code, Ir's d orbitals hold 8.31 electrons, and dxy + dx²−y² − (dxz + dyz)/2 − dz² is +0.19, with z along the axis of Vzz. These counts move charge from anions to cations, so they compare only between sites with like neighbours, and to about 0.03 electron. A positive imbalance makes Vzz more positive, but uneven p orbitals, which aren't counted, often outweigh it.", "The isomer shift is against Ir metal, from the density at the nucleus by a straight line that is fitted to the measured shifts of 7 sites. So few sites make the known error itself unsure, and five of them are complex ions, which we calculated in salts of our own choice."]}, "run_times": {"this_property": ["r²SCAN single point with electric field gradients (12 atoms, 1,176 k-points): 61 s on 4 vCPUs (Intel Xeon).", "r²SCAN single point with electric field gradients on a coarser k-mesh as a check (12 atoms, 600 k-points): 16 s on 4 vCPUs (Intel Xeon).", "r²SCAN single point (12 atoms, 600 k-points): 24 s on 4 vCPUs (AMD EPYC).", "Together these used 6.7 vCPU-minutes."]}}